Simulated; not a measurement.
{"molecule": "CoF(NH2)", "what": "How amidofluorocobalt ionises, takes up an electron and breaks into ions, in the gas", "formula": "H2CoFN", "ligands": {"NH2": "amido"}, "about": "Each species is calculated as one molecule in vacuum, in its lowest form found. Molecules are chosen to fill series, and some have never been made.", "series": ["The ions of MF(NH2), in the gas", "The ions of Co(NH2)X, in the gas", "The ions of CoFX, in the gas", "The ions of CoFₙ(NH2), in the gas", "The ions of CoF₂₋ₙ(NH2)ₙ, in the gas", "Ions by the loss of F from MF(NH2), in the gas", "Ions by the loss of X from Co(NH2)X, in the gas", "Ions by the loss of F from CoFX, in the gas", "Ions by the loss of NH2 from MF(NH2), in the gas", "Ions by the loss of NH2 from Co(NH2)X, in the gas", "Ions by the loss of X from CoFX, in the gas", "Ions by the loss of NH2 from CoFₙ(NH2), in the gas"], "method": {"program": "PySCF 2.15.1, with density fitting. Our own code converges most of its orbitals, by direct minimisation, moves the atoms, and does some of its sums in a faster order.", "structures": "Relaxed in ωB97X-D3(BJ) and def2-TZVP (def2-SVP on C and H past 12 atoms), with core potentials beyond Kr, and with diffuse s and p functions for an anion. Differences of its forces gave the harmonic vibrations. Hirshfeld's charges and spins rest on spherical, spin-restricted Hartree–Fock atoms in their ground configurations, with fractional fillings.", "search": "A neutral's shapes, conformers and spins were searched with the learned potential OrbMol-v2, and then with DFT. Each ion was relaxed in its likely spins, first in def2-SVP, from the neutral's structure, from forms that the potential proposed and, with up to 8 atoms, from stretched and bent ones. It's the lowest form that any start reached, even if its bonds changed. Other isomers weren't searched for, and may lie lower.", "energies": "Differences of single points on those structures, with all electrons and scalar relativity (X2C), in x2c-TZVPPall with diffuse s, p and d functions (on H, x2c-TZVPall with a diffuse s). Each electronic state is the lowest found in ωB97X-D3(BJ), and the other methods start from it. Open shells are unrestricted, and so is a singlet where that was found to lower it. The main method is ωB97M-V, whose VV10 term is added after convergence, and B2GP-PLYP is a double hybrid. Each species has the spin that is lowest in ωB97M-V, unless all three other functionals put another lower. PBE0, and r²SCAN more so, tend to spread a hole or an extra electron too widely, which makes such ions too stable. An anion counts only if it holds its electron, in ωB97M-V and at its own structure, since the energy of one that doesn't depends on the basis.", "CCSD(T)": "On BHandHLYP's determinant of the same state, in x2c-QZVPPall with diffuse s to f functions (on H, x2c-TZVPPall with diffuse s and p). The empty orbitals are cut to the natural ones with fillings over about 10⁻⁴, and MP2 adds the rest. The valence is correlated, with the outer core of groups 1 to 12 and the filled d shell of groups 13 and 14. It isn't extrapolated to a complete basis.", "shared_terms": "Every method's value includes the same spin–orbit shift, from two-component X2C with Boettger's screening, in a split-valence basis, with 30% exact and 70% non-collinear Slater exchange, whose spin part is scaled where a transition metal's spin would otherwise change. In tests that scaling itself lowered a state by up to 0.14 eV (2% of an ionisation energy), and which states had it isn't recorded. The shift can also miss much of a degenerate level's lowering, which matters most in small radicals of heavy metals. Adiabatic values and thresholds are for 0 K, with the same unscaled zero-point energies. Vertical ones have none. An affinity is positive where the anion lies below the neutral.", "neutrals_whose_search_was_refined_in_PBE0-D3(BJ)_in_dft": ["CoF(NH2)", "CoF", "NH2"]}, "checks_against_measurements": ["On 24 measured vertical ionisation energies of transition metals' compounds (d⁰ and d¹⁰ halides and oxides, metallocenes and two carbonyls), ωB97M-V is off by a mean of 0.22 eV (2.3%), which passes the limit of 5% that was set beforehand, as do its trends. It had no case like this one, so this counts as unchecked.", "On 23 measured adiabatic ionisation energies of transition metals' compounds (small oxides, carbonyls, Cp compounds and three monofluorides), ωB97M-V is off by a mean of 0.22 eV (2.9%), which passes the limit of 5% that was set beforehand, as do its trends. It had no case like this one, so this counts as unchecked.", "On 36 measured adiabatic electron affinities of transition metals' compounds (mostly oxides and carbonyls, with only two halides), ωB97M-V is off by a mean of 0.20 eV (9.8%), which passes the limit of 12% that was set beforehand, as do its trends. It had no case like this one, so this counts as unchecked.", "On 14 measured vertical detachment energies (two thirds of them of metal halides' closed-shell anions), ωB97M-V is off by a mean of 0.13 eV (2.7%), but that is too few to judge. It gave no value for 1 more. Its mean signed error is -2.0%, and its largest is 0.22 eV. Its differences between related molecules are 17% off, and 5 of the 5 that are clearly not zero have the right sign. The other methods' mean errors are PBE0-D3(BJ) 11.1% on 14, r²SCAN-D4 15.0% on 14, B2GP-PLYP-D3(BJ) 5.4% on 14, CCSD(T) 1.2% on 14.", "On 16 measured thresholds of dissociative ionisation (of halomethanes, three hydrides and three carbonyls), ωB97M-V is off by a mean of 0.25 eV (2.1%), which passes the limit of 3% that was set beforehand, as do its trends. It had no case like this one, so this counts as unchecked.", "Vertical affinities and the other thresholds have no check of their own."], "check_of_the_search": "120 of these molecules, of up to 25 atoms, were drawn at random and calculated again from other starts, with twice the search. Of 63 main-group ones, 59 kept their ionisation energies and adiabatic affinity within 0.05 eV (about 0.5% of an ionisation energy), and in 1 a value changed by over 0.2 eV or only one search found the ion. Of 57 with a transition metal, 54 kept their ionisation energies and adiabatic affinity within 0.05 eV (about 0.5% of an ionisation energy), and in none a value changed by over 0.2 eV or only one search found the ion.", "check_in_a_second_code": "Psi4 1.11 repeated ωB97M-V's single points for 56 small molecules drawn at random, from its own first guess and with no search for the electronic state. Of 99 adiabatic ionisation energies and affinities, 88 agree within 0.02 eV (about 0.2% of an ionisation energy, or 1% of an affinity), and 9 differ by over 0.1 eV. In 8 of those Psi4's total energies are the higher, as they would be if it stopped in a higher state. The median difference is 0.3 meV. ", "doubts": ["Some of these results are doubtful; see the notes after them."], "ionisation": {"vertical_ionisation_energy": {"eV": {"ωB97M-V": 9.42, "PBE0-D3(BJ)": 9.27, "r²SCAN-D4": 9.15, "B2GP-PLYP-D3(BJ)": 9.47, "CCSD(T)": 9.46}, "agreement": "They agree on its sign, and span 0.32 eV (3% of ωB97M-V's).", "of_which_eV": {"spin–orbit": 0.0}}, "adiabatic_ionisation_energy": {"eV": {"ωB97M-V": 9.27, "PBE0-D3(BJ)": 9.14, "r²SCAN-D4": 9.06, "B2GP-PLYP-D3(BJ)": 9.3, "CCSD(T)": 9.32}, "agreement": "They agree on its sign, and span 0.26 eV (3% of ωB97M-V's).", "of_which_eV": {"zero-point": -0.01, "spin–orbit": 0.0}}, "the_ion's_relaxation_from_the_neutral's_structure_in_ωB97M-V_eV": -0.14, "the_orbital_that_is_emptied_in_ωB97M-V": {"percent_on": {"Co 3d": 90, "F 2p": 9}, "rms_radius_Å": 0.9, "without_that_electron_it_is_a": "quintet"}}, "attachment": {"vertical_electron_affinity": {"eV": {"ωB97M-V": 1.36, "PBE0-D3(BJ)": 1.24, "r²SCAN-D4": 1.36, "B2GP-PLYP-D3(BJ)": 1.08, "CCSD(T)": 1.39}, "agreement": "They agree on its sign, and span 0.31 eV (23% of ωB97M-V's).", "of_which_eV": {"spin–orbit": 0.0}}, "adiabatic_electron_affinity": {"eV": {"ωB97M-V": 1.47, "PBE0-D3(BJ)": 1.33, "r²SCAN-D4": 1.43, "B2GP-PLYP-D3(BJ)": 1.19, "CCSD(T)": 1.45}, "agreement": "They agree on its sign, and span 0.28 eV (19% of ωB97M-V's).", "of_which_eV": {"zero-point": 0.03, "spin–orbit": 0.0}}, "anion's_vertical_detachment_energy": {"eV": {"ωB97M-V": 1.61, "PBE0-D3(BJ)": 1.5, "r²SCAN-D4": 1.72, "B2GP-PLYP-D3(BJ)": 1.32, "CCSD(T)": 1.61}, "agreement": "They agree on its sign, and span 0.40 eV (25% of ωB97M-V's).", "of_which_eV": {"spin–orbit": 0.0}}, "the_ion's_relaxation_from_the_neutral's_structure_in_ωB97M-V_eV": -0.08, "the_extra_electron's_orbital_in_the_relaxed_anion_in_ωB97M-V": {"percent_on": {"Co 3d": 52, "Co 4s": 43}, "rms_radius_Å": 1.5, "without_that_electron_it_is_a": "quartet"}}, "breaking": {"a_threshold_is": "The least energy that an electron has to bring, for two parts at rest in their lowest forms. An ion can appear later than that, since no barrier or rate of breaking is calculated, and attachment happens only at the molecule's resonances, which aren't calculated either. A negative threshold means that the step gives out energy. To break a bond into neutrals or an ion pair, an electron usually has to excite the molecule first, which can take several eV more than the energy given. Only the breaks that are listed were calculated, and another, such as one within a ligand or the loss of H2 or HX, may need less.", "breaks": [{"parts": [{"species": "Co(NH2)", "name": "amidocobalt", "spins": {"Co(NH2)": "triplet", "Co(NH2)⁺": "quartet", "Co(NH2)⁻": "quartet"}, "in_ωB97M-V_eV": {"adiabatic ionisation energy": 7.32, "adiabatic electron affinity": 0.84}}, {"species": "F", "name": "fluorine atom", "spins": {"F": "doublet", "F⁺": "triplet", "F⁻": "singlet"}, "in_ωB97M-V_eV": {"adiabatic ionisation energy": 17.43, "adiabatic electron affinity": 3.34}}], "thresholds": [{"bond dissociation energy at 0 K": "CoF(NH2) → Co(NH2) + F", "eV": {"ωB97M-V": 5.31, "PBE0-D3(BJ)": 5.36, "r²SCAN-D4": 5.5, "B2GP-PLYP-D3(BJ)": 5.64, "CCSD(T)": 5.57}, "agreement": "They agree on its sign, and span 0.33 eV (6% of ωB97M-V's).", "of_which_eV": {"zero-point": -0.07, "spin–orbit": -0.01}}, {"dissociative ionisation": "e⁻ + CoF(NH2) → Co(NH2)⁺ + F + 2 e⁻", "eV": {"ωB97M-V": 12.64, "PBE0-D3(BJ)": 12.54, "r²SCAN-D4": 12.77, "B2GP-PLYP-D3(BJ)": 12.75, "CCSD(T)": 12.82}, "agreement": "They agree on its sign, and span 0.28 eV (2% of ωB97M-V's).", "of_which_eV": {"zero-point": -0.06, "spin–orbit": 0.0}, "dissociation_energy_of_CoF(NH2)⁺_into_these_in_ωB97M-V_eV": 3.37}, {"dissociative ionisation": "e⁻ + CoF(NH2) → Co(NH2) + F⁺ + 2 e⁻", "eV": {"ωB97M-V": 22.74, "PBE0-D3(BJ)": 22.79, "r²SCAN-D4": 23.03, "B2GP-PLYP-D3(BJ)": 23.01, "CCSD(T)": 22.9}, "agreement": "They agree on its sign, and span 0.29 eV (1% of ωB97M-V's).", "of_which_eV": {"zero-point": -0.07, "spin–orbit": 0.0}, "dissociation_energy_of_CoF(NH2)⁺_into_these_in_ωB97M-V_eV": 13.48}, {"dissociative attachment": "e⁻ + CoF(NH2) → Co(NH2)⁻ + F", "eV": {"ωB97M-V": 4.47, "PBE0-D3(BJ)": 4.42, "r²SCAN-D4": 4.52, "B2GP-PLYP-D3(BJ)": 4.6, "CCSD(T)": 4.51}, "agreement": "They agree on its sign, and span 0.18 eV (4% of ωB97M-V's).", "of_which_eV": {"zero-point": -0.1, "spin–orbit": 0.0}, "dissociation_energy_of_CoF(NH2)⁻_into_these_in_ωB97M-V_eV": 5.94}, {"dissociative attachment": "e⁻ + CoF(NH2) → Co(NH2) + F⁻", "eV": {"ωB97M-V": 1.98, "PBE0-D3(BJ)": 2.14, "r²SCAN-D4": 2.22, "B2GP-PLYP-D3(BJ)": 2.29, "CCSD(T)": 2.23}, "agreement": "They agree on its sign, and span 0.31 eV (16% of ωB97M-V's).", "of_which_eV": {"zero-point": -0.07, "spin–orbit": 0.0}, "dissociation_energy_of_CoF(NH2)⁻_into_these_in_ωB97M-V_eV": 3.45}, {"ion pair": "e⁻ + CoF(NH2) → Co(NH2)⁺ + F⁻ + e⁻", "eV": {"ωB97M-V": 9.3, "PBE0-D3(BJ)": 9.32, "r²SCAN-D4": 9.48, "B2GP-PLYP-D3(BJ)": 9.4, "CCSD(T)": 9.48}, "agreement": "They agree on its sign, and span 0.18 eV (2% of ωB97M-V's).", "of_which_eV": {"zero-point": -0.06, "spin–orbit": 0.01}}]}, {"parts": [{"species": "CoF", "name": "cobalt monofluoride", "spins": {"CoF": "triplet", "CoF⁺": "quartet", "CoF⁻": "quartet"}, "in_ωB97M-V_eV": {"adiabatic ionisation energy": 8.71, "adiabatic electron affinity": 1.41}}, {"species": "NH2", "name": "amino radical", "spins": {"NH2": "doublet", "NH2⁺": "triplet", "NH2⁻": "singlet"}, "in_ωB97M-V_eV": {"adiabatic ionisation energy": 11.11, "adiabatic electron affinity": 0.67}}], "thresholds": [{"bond dissociation energy at 0 K": "CoF(NH2) → CoF + NH2", "eV": {"ωB97M-V": 3.44, "PBE0-D3(BJ)": 3.53, "r²SCAN-D4": 3.59, "B2GP-PLYP-D3(BJ)": 3.68, "CCSD(T)": 3.71}, "agreement": "They agree on its sign, and span 0.27 eV (8% of ωB97M-V's).", "of_which_eV": {"zero-point": -0.16, "spin–orbit": -0.09}}, {"dissociative ionisation": "e⁻ + CoF(NH2) → CoF⁺ + NH2 + 2 e⁻", "eV": {"ωB97M-V": 12.15, "PBE0-D3(BJ)": 12.16, "r²SCAN-D4": 12.38, "B2GP-PLYP-D3(BJ)": 12.15, "CCSD(T)": 12.27}, "agreement": "They agree on its sign, and span 0.23 eV (2% of ωB97M-V's).", "of_which_eV": {"zero-point": -0.15, "spin–orbit": 0.0}, "dissociation_energy_of_CoF(NH2)⁺_into_these_in_ωB97M-V_eV": 2.88}, {"dissociative ionisation": "e⁻ + CoF(NH2) → CoF + NH2⁺ + 2 e⁻", "eV": {"ωB97M-V": 14.55, "PBE0-D3(BJ)": 14.63, "r²SCAN-D4": 14.67, "B2GP-PLYP-D3(BJ)": 14.76, "CCSD(T)": 14.83}, "agreement": "They agree on its sign, and span 0.28 eV (2% of ωB97M-V's).", "of_which_eV": {"zero-point": -0.22, "spin–orbit": -0.09}, "dissociation_energy_of_CoF(NH2)⁺_into_these_in_ωB97M-V_eV": 5.28}, {"dissociative attachment": "e⁻ + CoF(NH2) → CoF⁻ + NH2", "eV": {"ωB97M-V": 2.03, "PBE0-D3(BJ)": 2.05, "r²SCAN-D4": 2.05, "B2GP-PLYP-D3(BJ)": 2.1, "CCSD(T)": 2.11}, "agreement": "They agree on its sign, and span 0.08 eV (4% of ωB97M-V's).", "of_which_eV": {"zero-point": -0.16, "spin–orbit": 0.0}, "dissociation_energy_of_CoF(NH2)⁻_into_these_in_ωB97M-V_eV": 3.49}, {"dissociative attachment": "e⁻ + CoF(NH2) → CoF + NH2⁻", "eV": {"ωB97M-V": 2.77, "PBE0-D3(BJ)": 2.99, "r²SCAN-D4": 3.05, "B2GP-PLYP-D3(BJ)": 3.03, "CCSD(T)": 2.98}, "agreement": "They agree on its sign, and span 0.28 eV (10% of ωB97M-V's).", "of_which_eV": {"zero-point": -0.17, "spin–orbit": -0.09}, "dissociation_energy_of_CoF(NH2)⁻_into_these_in_ωB97M-V_eV": 4.24}, {"ion pair": "e⁻ + CoF(NH2) → CoF⁺ + NH2⁻ + e⁻", "eV": {"ωB97M-V": 11.48, "PBE0-D3(BJ)": 11.62, "r²SCAN-D4": 11.85, "B2GP-PLYP-D3(BJ)": 11.5, "CCSD(T)": 11.55}, "agreement": "They agree on its sign, and span 0.37 eV (3% of ωB97M-V's).", "of_which_eV": {"zero-point": -0.16, "spin–orbit": 0.0}}]}], "notes": ["In ωB97M-V the lowest dissociative ionisation here is e⁻ + CoF(NH2) → CoF⁺ + NH2 + 2 e⁻, at 12.15 eV. It's the lowest in the other methods too.", "In ωB97M-V the lowest dissociative attachment here is e⁻ + CoF(NH2) → Co(NH2) + F⁻, at 1.98 eV. Another is lower in PBE0-D3(BJ), r²SCAN-D4, B2GP-PLYP-D3(BJ) and CCSD(T)."]}, "structures": [{"species": "CoF(NH2)", "spin": "quartet", "⟨S²⟩_in_ωB97M-V": 3.76, "spins_relaxed": ["doublet", "quartet"], "in_ωB97X-D3(BJ)": {"parts": [{"part": "Co", "count": 1, "Hirshfeld_charge_e": 0.55, "Hirshfeld_spin": 2.73}, {"part": "F", "count": 1, "distances_Å": {"Co–F": 1.775}, "Hirshfeld_charge_e": -0.37, "Hirshfeld_spin": 0.08}, {"part": "NH2", "count": 1, "distances_Å": {"Co–N": 1.801}, "Hirshfeld_charge_e": -0.18, "Hirshfeld_spin": 0.19}], "angles_degrees": {"F–Co–N": [171]}, "zero_point_energy_eV": 0.716, "harmonic_wavenumbers_cm⁻¹": "136 168 437 598 632 732 1589 3585 3668", "atoms_Å": "Co 0.000 0.000 0.000; F -1.384 1.091 -0.213; N 1.263 -1.214 0.418; H 1.349 -2.132 0.007; H 2.048 -1.053 1.032"}}, {"species": "CoF(NH2)⁺", "spin": "quintet", "⟨S²⟩_in_ωB97M-V": 6.01, "spins_relaxed": ["singlet", "triplet", "quintet", "septet"], "electronic_energies_of_other_low_spins_over_this_one_eV": {"triplet": {"ωB97M-V": 0.01, "PBE0-D3(BJ)": 0.07, "r²SCAN-D4": 0.23, "B2GP-PLYP-D3(BJ)": -0.04, "note": "This is a mixture of spins (⟨S²⟩ is 2.93 in ωB97M-V), so the pure triplet's gap may differ much."}}, "starts_relaxed": {"by the learned potential": 58, "by DFT": 12}, "in_ωB97X-D3(BJ)": {"parts": [{"part": "Co", "count": 1, "Hirshfeld_charge_e": 0.88, "Hirshfeld_spin": 2.92}, {"part": "F", "count": 1, "distances_Å": {"Co–F": 1.699}, "Hirshfeld_charge_e": -0.22, "Hirshfeld_spin": 0.22}, {"part": "NH2", "count": 1, "distances_Å": {"Co–N": 1.89}, "Hirshfeld_charge_e": 0.34, "Hirshfeld_spin": 0.86}], "angles_degrees": {"F–Co–N": [154]}, "zero_point_energy_eV": 0.709, "harmonic_wavenumbers_cm⁻¹": "76 248 446 622 696 775 1564 3461 3541", "atoms_Å": "Co 0.000 0.000 0.000; F -1.432 0.704 -0.586; N 1.256 -1.403 0.158; H 1.148 -2.306 -0.310; H 2.128 -1.406 0.694"}}, {"species": "CoF(NH2)⁻", "spin": "triplet", "⟨S²⟩_in_ωB97M-V": 2.06, "spins_relaxed": ["singlet", "triplet", "quintet"], "starts_relaxed": {"by the learned potential": 40, "by DFT": 11}, "in_ωB97X-D3(BJ)": {"parts": [{"part": "Co", "count": 1, "Hirshfeld_charge_e": -0.14, "Hirshfeld_spin": 1.93}, {"part": "F", "count": 1, "distances_Å": {"Co–F": 1.834}, "Hirshfeld_charge_e": -0.45, "Hirshfeld_spin": 0.04}, {"part": "NH2", "count": 1, "distances_Å": {"Co–N": 1.878}, "Hirshfeld_charge_e": -0.41, "Hirshfeld_spin": 0.03}], "angles_degrees": {"F–Co–N": [175]}, "zero_point_energy_eV": 0.682, "harmonic_wavenumbers_cm⁻¹": "147 156 398 486 597 616 1547 3490 3566", "atoms_Å": "Co 0.000 0.000 0.000; F -1.396 1.168 -0.224; N 1.439 -1.205 0.057; H 1.237 -2.102 0.490; H 2.281 -0.858 0.507"}}], "notes_on_the_results": {"doubts": ["In r²SCAN-D4, CoF(NH2) slid away from the electronic state that it started in.", "The methods disagree on the spin of CoF(NH2)⁺: the triplet is lower in B2GP-PLYP-D3(BJ), by up to 0.04 eV. The relaxed CoF(NH2)⁺ is taken as the quintet in every method.", "In the reference determinant of CCSD(T), CoF(NH2)⁻ is a mixture of spins (⟨S²⟩ is 2.32, against 2.00 for a pure triplet), which makes CCSD(T) and B2GP-PLYP-D3(BJ) less sure.", "In ωB97M-V, Co(NH2) is a mixture of spins (⟨S²⟩ is 2.20, against 2.00 for a pure triplet), and no energy is corrected for that.", "The methods disagree on the spin of CoF: the quintet is lower in B2GP-PLYP-D3(BJ), by up to 0.10 eV. The relaxed CoF is taken as the triplet in every method.", "In ωB97M-V, CoF is a mixture of spins (⟨S²⟩ is 2.34, against 2.00 for a pure triplet), and no energy is corrected for that.", "In the reference determinant of CCSD(T), CoF(NH2)⁻ at the neutral's structure is a mixture of spins (⟨S²⟩ is 2.34, against 2.00 for a pure triplet), which makes CCSD(T) and B2GP-PLYP-D3(BJ) less sure."]}, "run_times": ["ωB97X-D3(BJ) relaxations of a neutral species, with its vibrations, and its single points in four functionals and with spin–orbit coupling, and its ions at that structure, its Hartree–Fock orbitals and its dipole in small fields, in PySCF, 5 runs (1 to 5 atoms): 14 to 694 s each on 4 vCPUs (AMD EPYC).", "CCSD(T) in a quadruple-zeta basis, in PySCF, 12 runs (2 to 5 atoms): 43 to 456 s each on 8 vCPUs (AMD EPYC, Intel Xeon).", "search over the ions' shapes, conformers and spins, with the learned potential OrbMol-v2, 3 runs (3 to 5 atoms): 15 to 34 s each on 4 vCPUs (AMD EPYC).", "ωB97X-D3(BJ) relaxations of a cation, with its vibrations, and its single points in four functionals and with spin–orbit coupling, in PySCF, 5 runs (1 to 5 atoms): 10 to 336 s each on 4 vCPUs (AMD EPYC, Intel Xeon).", "ωB97X-D3(BJ) relaxations of an anion, with its vibrations, and its single points in four functionals and with spin–orbit coupling, in PySCF, 5 runs (1 to 5 atoms): 13 to 638 s each on 4 vCPUs (AMD EPYC).", "search over shapes, conformers and spins, with the learned potential OrbMol-v2 (4 atoms): 19 s on 4 vCPUs (AMD EPYC).", "CCSD(T) in a quadruple-zeta basis, in PySCF, 6 runs (1 to 3 atoms): 7 to 10 s each on 4 vCPUs (AMD EPYC)."]}